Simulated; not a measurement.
{"formula": "Bi5Nb3O15", "space_group": "Pnc2", "property": "infrared spectrum", "method": {"name": "r²SCAN+rVV10, from the harmonic vibrations at Γ and the Born charges, with the response to a field in r²SCAN", "program": "dft", "known_error": "In our tests of r²SCAN on 200 measured infrared and Raman lines of 41 crystals, half of the frequencies were within 1.6% and nine in ten within 7%, soft ones worst, but no intensity was compared with a measurement."}, "notes": ["By symmetry, the optical modes are 33A2, seen in Raman spectra alone; and 32A1 + 35B1 + 35B2, seen in both Raman and infrared spectra.", "Only a few kinds of bond are examined in naming a mode's motion, so it may also stretch others.", "The lines are at their harmonic, transverse frequencies, and a negative one is imaginary. Stability away from Γ wasn't calculated. Intensities are areas, averaged over directions and for a mole of the formula as it's written. A relative one has the largest as 100, and is null where symmetry forbids the line. Brackets give the direction of the field that is absorbed. Only the main shares of the kinetic energy are given.", "r²SCAN can greatly overstate the polar distortion of a salt of Pb or Bi, and the frequencies and the static permittivity may then be well off.", "The values leave out spin–orbit coupling.", "The remaining notes are on the crystal's structure and ground state.", "The gap in r²SCAN+rVV10 is typically 20 to 30% too narrow, by our tests."], "caution": "Some of these results are doubtful; see the notes after them.", "values": {"infrared_active_lines": 102, "strongest_line_cm-1": null, "as_calculated_for_the_unstable_structure": {"strongest_line_cm-1": 265, "its_intensity_km_per_mol": 3825, "total_intensity_km_per_mol": 33435, "highest_polar_longitudinal_frequency_cm-1": 925, "lines": [{"frequency_cm-1": -133, "symmetry": "B1 (∥ a)", "relative_intensity": 0, "raman_active": true, "kinetic_energy": "O 84%, Bi 16%"}, {"frequency_cm-1": -80, "symmetry": "B1 (∥ a)", "relative_intensity": 0, "raman_active": true, "kinetic_energy": "O 97%"}, {"frequency_cm-1": -63, "symmetry": "B1 (∥ a)", "relative_intensity": 0, "raman_active": true, "kinetic_energy": "O 85%"}, {"frequency_cm-1": -53, "symmetry": "B2 (∥ b)", "relative_intensity": 28, "raman_active": true, "kinetic_energy": "Bi 62%, O 31%"}, {"frequency_cm-1": 27, "symmetry": "A1 (∥ c)", "relative_intensity": 0, "raman_active": true, "kinetic_energy": "Bi 57%, Nb 26%, O 17%"}, {"frequency_cm-1": 29, "symmetry": "B2 (∥ b)", "relative_intensity": 3, "raman_active": true, "kinetic_energy": "Bi 46%, Nb 31%, O 23%"}, {"frequency_cm-1": 36, "symmetry": "B1 (∥ a)", "relative_intensity": 0, "raman_active": true, "kinetic_energy": "Bi 90%"}, {"frequency_cm-1": 37, "symmetry": "A1 (∥ c)", "relative_intensity": 0, "raman_active": true, "kinetic_energy": "O 98%"}, {"frequency_cm-1": 38, "symmetry": "A2", "relative_intensity": null, "raman_active": true, "kinetic_energy": "Bi 94%"}, {"frequency_cm-1": 41, "symmetry": "B1 (∥ a)", "relative_intensity": 0, "raman_active": true, "kinetic_energy": "Bi 64%, O 35%"}, {"frequency_cm-1": 43, "symmetry": "B1 (∥ a)", "relative_intensity": 2, "raman_active": true, "kinetic_energy": "Bi 57%, Nb 24%, O 19%"}, {"frequency_cm-1": 50, "symmetry": "A1 (∥ c)", "relative_intensity": 0, "raman_active": true, "kinetic_energy": "Bi 84%"}, {"frequency_cm-1": 57, "symmetry": "B2 (∥ b)", "relative_intensity": 1, "raman_active": true, "kinetic_energy": "Bi 94%"}, {"frequency_cm-1": 60, "symmetry": "B2 (∥ b)", "relative_intensity": 0, "raman_active": true, "kinetic_energy": "Bi 92%"}, {"frequency_cm-1": 65, "symmetry": "A2", "relative_intensity": null, "raman_active": true, "kinetic_energy": "Bi 98%"}, {"frequency_cm-1": 68, "symmetry": "A1 (∥ c)", "relative_intensity": 0, "raman_active": true, "kinetic_energy": "Bi 93%"}, {"frequency_cm-1": 71, "symmetry": "B1 (∥ a)", "relative_intensity": 0, "raman_active": true, "kinetic_energy": "Bi 94%"}, {"frequency_cm-1": 71, "symmetry": "B2 (∥ b)", "relative_intensity": 0, "raman_active": true, "kinetic_energy": "Bi 81%"}, {"frequency_cm-1": 82, "symmetry": "A2", "relative_intensity": null, "raman_active": true, "kinetic_energy": "Bi 97%"}, {"frequency_cm-1": 83, "symmetry": "B2 (∥ b)", "relative_intensity": 2, "raman_active": true, "kinetic_energy": "Bi 75%"}, {"frequency_cm-1": 84, "symmetry": "A1 (∥ c)", "relative_intensity": 0, "raman_active": true, "kinetic_energy": "Bi 81%"}, {"frequency_cm-1": 84, "symmetry": "B1 (∥ a)", "relative_intensity": 0, "raman_active": true, "kinetic_energy": "Bi 73%"}, {"frequency_cm-1": 85, "symmetry": "A2", "relative_intensity": null, "raman_active": true, "kinetic_energy": "Bi 63%, O 33%"}, {"frequency_cm-1": 93, "symmetry": "B1 (∥ a)", "relative_intensity": 0, "raman_active": true, "kinetic_energy": "Nb 66%, O 30%"}, {"frequency_cm-1": 94, "symmetry": "B2 (∥ b)", "relative_intensity": 4, "raman_active": true, "kinetic_energy": "Bi 42%, Nb 33%, O 26%"}, {"frequency_cm-1": 98, "symmetry": "A2", "relative_intensity": null, "raman_active": true, "kinetic_energy": "Nb 63%, O 27%"}, {"frequency_cm-1": 104, "symmetry": "A2", "relative_intensity": null, "raman_active": true, "kinetic_energy": "Bi 69%, O 24%"}, {"frequency_cm-1": 105, "symmetry": "A1 (∥ c)", "relative_intensity": 2, "raman_active": true, "kinetic_energy": "Nb 46%, O 30%, Bi 24%"}, {"frequency_cm-1": 111, "symmetry": "B1 (∥ a)", "relative_intensity": 2, "raman_active": true, "kinetic_energy": "Bi 59%, O 25%, Nb 16%"}, {"frequency_cm-1": 115, "symmetry": "A1 (∥ c)", "relative_intensity": 0, "raman_active": true, "kinetic_energy": "Nb 49%, Bi 27%, O 24%"}, {"frequency_cm-1": 116, "symmetry": "B2 (∥ b)", "relative_intensity": 0, "raman_active": true, "kinetic_energy": "Bi 91%"}, {"frequency_cm-1": 119, "symmetry": "A2", "relative_intensity": null, "raman_active": true, "kinetic_energy": "Bi 97%"}, {"frequency_cm-1": 120, "symmetry": "B2 (∥ b)", "relative_intensity": 0, "raman_active": true, "kinetic_energy": "O 76%, Bi 19%"}, {"frequency_cm-1": 121, "symmetry": "A1 (∥ c)", "relative_intensity": 0, "raman_active": true, "kinetic_energy": "O 53%, Bi 42%"}, {"frequency_cm-1": 124, "symmetry": "A2", "relative_intensity": null, "raman_active": true, "kinetic_energy": "O 47%, Bi 42%"}, {"frequency_cm-1": 131, "symmetry": "B1 (∥ a)", "relative_intensity": 1, "raman_active": true, "kinetic_energy": "Bi 52%, O 43%"}, {"frequency_cm-1": 141, "symmetry": "A1 (∥ c)", "relative_intensity": 0, "raman_active": true, "kinetic_energy": "O 70%, Bi 21%"}, {"frequency_cm-1": 151, "symmetry": "A1 (∥ c)", "relative_intensity": 3, "raman_active": true, "kinetic_energy": "Bi 47%, O 31%, Nb 22%"}, {"frequency_cm-1": 151, "symmetry": "B1 (∥ a)", "relative_intensity": 9, "raman_active": true, "kinetic_energy": "Bi 62%, Nb 20%, O 18%"}, {"frequency_cm-1": 156, "symmetry": "B2 (∥ b)", "relative_intensity": 1, "raman_active": true, "kinetic_energy": "O 48%, Bi 38%"}, {"frequency_cm-1": 158, "symmetry": "B2 (∥ b)", "relative_intensity": 0, "raman_active": true, "kinetic_energy": "O 45%, Nb 45%"}, {"frequency_cm-1": 160, "symmetry": "A1 (∥ c)", "relative_intensity": 1, "raman_active": true, "kinetic_energy": "Bi 61%, Nb 20%, O 19%"}, {"frequency_cm-1": 162, "symmetry": "B2 (∥ b)", "relative_intensity": 0, "raman_active": true, "kinetic_energy": "Nb 39%, Bi 36%, O 25%"}, {"frequency_cm-1": 164, "symmetry": "A2", "relative_intensity": null, "raman_active": true, "kinetic_energy": "Bi 91%"}, {"frequency_cm-1": 171, "symmetry": "B1 (∥ a)", "relative_intensity": 0, "raman_active": true, "kinetic_energy": "Bi 62%, Nb 23%"}, {"frequency_cm-1": 171, "symmetry": "B2 (∥ b)", "relative_intensity": 0, "raman_active": true, "kinetic_energy": "O 93%"}, {"frequency_cm-1": 171, "symmetry": "A1 (∥ c)", "relative_intensity": 0, "raman_active": true, "kinetic_energy": "O 78%, Bi 17%"}, {"frequency_cm-1": 172, "symmetry": "A2", "relative_intensity": null, "raman_active": true, "kinetic_energy": "O 97%"}, {"frequency_cm-1": 183, "symmetry": "B1 (∥ a)", "relative_intensity": 3, "raman_active": true, "kinetic_energy": "O 76%, Bi 18%"}, {"frequency_cm-1": 192, "symmetry": "A1 (∥ c)", "relative_intensity": 13, "raman_active": true, "kinetic_energy": "O 60%, Bi 35%"}, {"frequency_cm-1": 194, "symmetry": "B1 (∥ a)", "relative_intensity": 0, "raman_active": true, "kinetic_energy": "O 73%, Nb 15%"}, {"frequency_cm-1": 195, "symmetry": "B2 (∥ b)", "relative_intensity": 2, "raman_active": true, "kinetic_energy": "Nb 44%, O 42%"}, {"frequency_cm-1": 198, "symmetry": "A2", "relative_intensity": null, "raman_active": true, "kinetic_energy": "Nb 65%, O 28%"}, {"frequency_cm-1": 199, "symmetry": "B2 (∥ b)", "relative_intensity": 72, "raman_active": true, "kinetic_energy": "O 50%, Nb 44%"}, {"frequency_cm-1": 201, "symmetry": "B1 (∥ a)", "relative_intensity": 0, "raman_active": true, "kinetic_energy": "O 75%, Bi 19%"}, {"frequency_cm-1": 201, "symmetry": "A2", "relative_intensity": null, "raman_active": true, "kinetic_energy": "O 76%, Nb 22%"}, {"frequency_cm-1": 204, "symmetry": "A1 (∥ c)", "relative_intensity": 11, "raman_active": true, "kinetic_energy": "O 76%"}, {"frequency_cm-1": 216, "symmetry": "A2", "relative_intensity": null, "raman_active": true, "kinetic_energy": "O 76%, Nb 23%"}, {"frequency_cm-1": 216, "symmetry": "B2 (∥ b)", "relative_intensity": 48, "raman_active": true, "kinetic_energy": "O 92%"}, {"frequency_cm-1": 246, "symmetry": "B2 (∥ b)", "relative_intensity": 30, "raman_active": true, "kinetic_energy": "O 88%"}, {"frequency_cm-1": 247, "symmetry": "A2", "relative_intensity": null, "raman_active": true, "kinetic_energy": "O 91%"}, {"frequency_cm-1": 247, "symmetry": "B1 (∥ a)", "relative_intensity": 3, "raman_active": true, "kinetic_energy": "O 80%, Nb 20%"}, {"frequency_cm-1": 255, "symmetry": "A1 (∥ c)", "relative_intensity": 0, "raman_active": true, "kinetic_energy": "O 82%, Nb 17%"}, {"frequency_cm-1": 258, "symmetry": "B1 (∥ a)", "relative_intensity": 0, "raman_active": true, "kinetic_energy": "O 83%"}, {"frequency_cm-1": 265, "symmetry": "A1 (∥ c)", "relative_intensity": 100, "raman_active": true, "kinetic_energy": "O 83%"}, {"frequency_cm-1": 269, "symmetry": "B1 (∥ a)", "relative_intensity": 7, "raman_active": true, "kinetic_energy": "O 86%"}, {"frequency_cm-1": 269, "symmetry": "A1 (∥ c)", "relative_intensity": 15, "raman_active": true, "kinetic_energy": "O 83%"}, {"frequency_cm-1": 275, "symmetry": "B2 (∥ b)", "relative_intensity": 1, "raman_active": true, "kinetic_energy": "O 61%, Nb 33%"}, {"frequency_cm-1": 284, "symmetry": "B1 (∥ a)", "relative_intensity": 0, "raman_active": true, "kinetic_energy": "Nb 63%, O 34%"}, {"frequency_cm-1": 293, "symmetry": "A1 (∥ c)", "relative_intensity": 1, "raman_active": true, "kinetic_energy": "O 98%"}, {"frequency_cm-1": 294, "symmetry": "A2", "relative_intensity": null, "raman_active": true, "kinetic_energy": "O 98%"}, {"frequency_cm-1": 297, "symmetry": "B2 (∥ b)", "relative_intensity": 17, "raman_active": true, "kinetic_energy": "O 90%"}, {"frequency_cm-1": 300, "symmetry": "B1 (∥ a)", "relative_intensity": 10, "raman_active": true, "kinetic_energy": "O 97%"}, {"frequency_cm-1": 300, "symmetry": "A2", "relative_intensity": null, "raman_active": true, "kinetic_energy": "O 90%"}, {"frequency_cm-1": 310, "symmetry": "B2 (∥ b)", "relative_intensity": 0, "raman_active": true, "kinetic_energy": "O 99%"}, {"frequency_cm-1": 312, "symmetry": "B2 (∥ b)", "relative_intensity": 0, "raman_active": true, "kinetic_energy": "O 99%"}, {"frequency_cm-1": 317, "symmetry": "A2", "relative_intensity": null, "raman_active": true, "kinetic_energy": "O 95%"}, {"frequency_cm-1": 317, "symmetry": "B2 (∥ b)", "relative_intensity": 0, "raman_active": true, "kinetic_energy": "O 95%"}, {"frequency_cm-1": 318, "symmetry": "A2", "relative_intensity": null, "raman_active": true, "kinetic_energy": "O 87%"}, {"frequency_cm-1": 320, "symmetry": "A1 (∥ c)", "relative_intensity": 0, "raman_active": true, "kinetic_energy": "Nb 83%, O 17%"}, {"frequency_cm-1": 321, "symmetry": "A2", "relative_intensity": null, "raman_active": true, "kinetic_energy": "O 53%, Nb 46%"}, {"frequency_cm-1": 327, "symmetry": "B1 (∥ a)", "relative_intensity": 0, "raman_active": true, "kinetic_energy": "Nb 72%, O 24%"}, {"frequency_cm-1": 339, "symmetry": "A1 (∥ c)", "relative_intensity": 0, "raman_active": true, "kinetic_energy": "O 100%"}, {"frequency_cm-1": 340, "symmetry": "A1 (∥ c)", "relative_intensity": 1, "raman_active": true, "kinetic_energy": "O 97%"}, {"frequency_cm-1": 342, "symmetry": "B1 (∥ a)", "relative_intensity": 12, "raman_active": true, "kinetic_energy": "O 93%"}, {"frequency_cm-1": 342, "symmetry": "A2", "relative_intensity": null, "raman_active": true, "kinetic_energy": "Nb 85%"}, {"frequency_cm-1": 344, "symmetry": "B2 (∥ b)", "relative_intensity": 0, "raman_active": true, "kinetic_energy": "Nb 91%"}, {"frequency_cm-1": 348, "symmetry": "A1 (∥ c)", "relative_intensity": 0, "raman_active": true, "kinetic_energy": "O 98%"}, {"frequency_cm-1": 349, "symmetry": "A2", "relative_intensity": null, "raman_active": true, "kinetic_energy": "O 90%"}, {"frequency_cm-1": 356, "symmetry": "B1 (∥ a)", "relative_intensity": 1, "raman_active": true, "kinetic_energy": "O 96%"}, {"frequency_cm-1": 363, "symmetry": "B1 (∥ a)", "relative_intensity": 70, "raman_active": true, "kinetic_energy": "O 74%, Nb 25%"}, {"frequency_cm-1": 381, "symmetry": "B1 (∥ a)", "relative_intensity": 0, "raman_active": true, "kinetic_energy": "O 98%"}, {"frequency_cm-1": 387, "symmetry": "A2", "relative_intensity": null, "raman_active": true, "kinetic_energy": "O 99%"}, {"frequency_cm-1": 392, "symmetry": "B2 (∥ b)", "relative_intensity": 0, "raman_active": true, "kinetic_energy": "O 99%"}, {"frequency_cm-1": 398, "symmetry": "A1 (∥ c)", "relative_intensity": 5, "raman_active": true, "kinetic_energy": "O 99%"}, {"frequency_cm-1": 400, "symmetry": "B2 (∥ b)", "relative_intensity": 0, "raman_active": true, "kinetic_energy": "O 99%"}, {"frequency_cm-1": 408, "symmetry": "B1 (∥ a)", "relative_intensity": 23, "raman_active": true, "kinetic_energy": "O 86%"}, {"frequency_cm-1": 412, "symmetry": "B2 (∥ b)", "relative_intensity": 7, "raman_active": true, "kinetic_energy": "O 98%"}, {"frequency_cm-1": 414, "symmetry": "B2 (∥ b)", "relative_intensity": 3, "raman_active": true, "kinetic_energy": "O 98%"}, {"frequency_cm-1": 431, "symmetry": "A2", "relative_intensity": null, "raman_active": true, "kinetic_energy": "O 97%"}, {"frequency_cm-1": 443, "symmetry": "A2", "relative_intensity": null, "raman_active": true, "kinetic_energy": "O 100%"}, {"frequency_cm-1": 445, "symmetry": "A1 (∥ c)", "relative_intensity": 25, "raman_active": true, "kinetic_energy": "O 90%"}, {"frequency_cm-1": 447, "symmetry": "B1 (∥ a)", "relative_intensity": 3, "raman_active": true, "kinetic_energy": "O 97%"}, {"frequency_cm-1": 456, "symmetry": "B2 (∥ b)", "relative_intensity": 11, "raman_active": true, "kinetic_energy": "O 99%"}, {"frequency_cm-1": 457, "symmetry": "A1 (∥ c)", "relative_intensity": 10, "raman_active": true, "kinetic_energy": "O 97%"}, {"frequency_cm-1": 459, "symmetry": "A2", "relative_intensity": null, "raman_active": true, "kinetic_energy": "O 98%"}, {"frequency_cm-1": 471, "symmetry": "B1 (∥ a)", "relative_intensity": 12, "raman_active": true, "kinetic_energy": "O 98%"}, {"frequency_cm-1": 490, "symmetry": "A1 (∥ c)", "relative_intensity": 18, "raman_active": true, "kinetic_energy": "O 95%"}, {"frequency_cm-1": 498, "symmetry": "B2 (∥ b)", "relative_intensity": 1, "raman_active": true, "kinetic_energy": "O 97%"}, {"frequency_cm-1": 500, "symmetry": "A2", "relative_intensity": null, "raman_active": true, "kinetic_energy": "O 98%"}, {"frequency_cm-1": 501, "symmetry": "B2 (∥ b)", "relative_intensity": 8, "raman_active": true, "kinetic_energy": "O 95%"}, {"frequency_cm-1": 542, "symmetry": "A2", "relative_intensity": null, "raman_active": true, "kinetic_energy": "O 96%"}, {"frequency_cm-1": 544, "symmetry": "B1 (∥ a)", "relative_intensity": 13, "raman_active": true, "kinetic_energy": "O 94%"}, {"frequency_cm-1": 550, "symmetry": "A2", "relative_intensity": null, "raman_active": true, "kinetic_energy": "O 92%", "motion": "stretches Nb–O"}, {"frequency_cm-1": 574, "symmetry": "A1 (∥ c)", "relative_intensity": 1, "raman_active": true, "kinetic_energy": "O 95%"}, {"frequency_cm-1": 582, "symmetry": "A2", "relative_intensity": null, "raman_active": true, "kinetic_energy": "O 96%", "motion": "stretches Nb–O"}, {"frequency_cm-1": 589, "symmetry": "A1 (∥ c)", "relative_intensity": 0, "raman_active": true, "kinetic_energy": "O 91%", "motion": "stretches Nb–O"}, {"frequency_cm-1": 591, "symmetry": "B2 (∥ b)", "relative_intensity": 73, "raman_active": true, "kinetic_energy": "O 97%", "motion": "stretches Nb–O"}, {"frequency_cm-1": 592, "symmetry": "B1 (∥ a)", "relative_intensity": 0, "raman_active": true, "kinetic_energy": "O 91%", "motion": "stretches Nb–O"}, {"frequency_cm-1": 604, "symmetry": "B2 (∥ b)", "relative_intensity": 19, "raman_active": true, "kinetic_energy": "O 97%"}, {"frequency_cm-1": 613, "symmetry": "A2", "relative_intensity": null, "raman_active": true, "kinetic_energy": "O 97%"}, {"frequency_cm-1": 614, "symmetry": "B2 (∥ b)", "relative_intensity": 18, "raman_active": true, "kinetic_energy": "O 97%", "motion": "stretches Nb–O"}, {"frequency_cm-1": 616, "symmetry": "A1 (∥ c)", "relative_intensity": 33, "raman_active": true, "kinetic_energy": "O 95%", "motion": "stretches Nb–O"}, {"frequency_cm-1": 631, "symmetry": "B1 (∥ a)", "relative_intensity": 10, "raman_active": true, "kinetic_energy": "O 94%", "motion": "stretches Nb–O"}, {"frequency_cm-1": 650, "symmetry": "B1 (∥ a)", "relative_intensity": 5, "raman_active": true, "kinetic_energy": "O 90%", "motion": "stretches Nb–O"}, {"frequency_cm-1": 653, "symmetry": "A1 (∥ c)", "relative_intensity": 42, "raman_active": true, "kinetic_energy": "O 97%", "motion": "stretches Nb–O"}, {"frequency_cm-1": 686, "symmetry": "A1 (∥ c)", "relative_intensity": 3, "raman_active": true, "kinetic_energy": "O 99%", "motion": "stretches Nb–O"}, {"frequency_cm-1": 726, "symmetry": "B1 (∥ a)", "relative_intensity": 9, "raman_active": true, "kinetic_energy": "O 83%, Nb 16%", "motion": "stretches Nb–O"}, {"frequency_cm-1": 795, "symmetry": "B2 (∥ b)", "relative_intensity": 0, "raman_active": true, "kinetic_energy": "O 85%", "motion": "stretches Nb–O"}, {"frequency_cm-1": 795, "symmetry": "A2", "relative_intensity": null, "raman_active": true, "kinetic_energy": "O 85%", "motion": "stretches Nb–O"}, {"frequency_cm-1": 890, "symmetry": "B1 (∥ a)", "relative_intensity": 36, "raman_active": true, "kinetic_energy": "O 86%", "motion": "stretches Nb–O"}, {"frequency_cm-1": 899, "symmetry": "B2 (∥ b)", "relative_intensity": 0, "raman_active": true, "kinetic_energy": "O 99%", "motion": "stretches Nb–O"}, {"frequency_cm-1": 905, "symmetry": "A2", "relative_intensity": null, "raman_active": true, "kinetic_energy": "O 98%", "motion": "stretches Nb–O"}, {"frequency_cm-1": 913, "symmetry": "A2", "relative_intensity": null, "raman_active": true, "kinetic_energy": "O 98%", "motion": "stretches Nb–O"}, {"frequency_cm-1": 925, "symmetry": "A1 (∥ c)", "relative_intensity": 0, "raman_active": true, "kinetic_energy": "O 84%, Nb 16%", "motion": "stretches Nb–O"}]}}, "structure": {"cell": {"a": 21.428, "b": 5.459, "c": 5.53}, "sites": [["Bi", "2a", 0, 0, 0], ["Bi", "4c", 0.257, 0.0097, 0.0581], ["Bi", "4c", 0.3765, 0.5206, 0.0155], ["Nb", "2b", 0.5, 0, 0.0751], ["Nb", "4c", 0.1093, 0.0004, 0.5808], ["O", "2a", 0, 0, 0.6177], ["O", "4c", 0.0904, 0.771, 0.8681], ["O", "4c", 0.0885, 0.2445, 0.853], ["O", "4c", 0.1919, 0.0082, 0.5864], ["O", "4c", 0.3063, 0.7496, 0.3251], ["O", "4c", 0.3084, 0.2444, 0.3134], ["O", "4c", 0.4117, 0.5922, 0.6356], ["O", "4c", 0.4804, 0.2458, 0.3635]], "relaxed_in": "r²SCAN+rVV10", "starting_structure": "a calculated one from the Materials Project"}, "ground_state": {"method": "r²SCAN+rVV10", "program": "dft", "energy_above_hull_meV_per_atom": 14, "magnetic_order": "none"}, "notes_on_the_results": {"notes": ["No line or strength counts as a value, since the structure is unstable.", "The Born charges, as means over directions and each element's atoms, are 4.46 for Bi, 6.81 for Nb and −2.85 for O. A line's dipole needn't follow from the mean Born charges, since their principal values run from 3.14 to 5.16 for Bi and from −5.79 to −1.31 for O.", "An imaginary frequency means that in r²SCAN+rVV10 the crystal would distort along that vibration. Moving the atoms along the vibration at 133i cm⁻¹ would lower the space group to Pc."]}, "run_times": {"this_property": ["r²SCAN+rVV10 finite-difference Γ-point phonons with their ground state (46 atoms, 24 k-points): 19 min on 16 vCPUs (AMD EPYC).", "r²SCAN DFPT permittivity and Born charges with their ground state (46 atoms, 24 k-points, further k-points of its own for the field's response): 6.2 min on 4 vCPUs (Intel Xeon 6975P-C).", "Together these used 5.4 vCPU-hours."]}}